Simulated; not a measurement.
{"formula": "AcCrO4Cl", "space_group": "C2/m", "property": "electric field gradients and quadrupole couplings", "method": {"name": "r²SCAN", "program": "dft", "known_error": "In our tests on 74 crystals, 83 quadrupole couplings of various elements lay typically 10% from the measured ones, and within 25% four times in five, though small ones can be far off."}, "notes": ["The gradients are for atoms at rest. Vzz is the tensor's principal value of largest size. A coupling is the size of eQVzz/h, for the isotope's tabulated quadrupole moment Q (Stone, IAEA, INDC(NDS)-0833, 2021). A site's number counts its element's sites in the structure's order.", "We haven't compared a gradient at Ac with measurement, so the known error doesn't cover it.", "The values leave out spin–orbit coupling.", "The remaining notes are on the crystal's structure and ground state.", "The gap in r²SCAN is typically 20 to 30% too narrow, by our tests."], "caution": "Some of these results are doubtful; see the notes after them.", "values": {"sites": {"Cr": {"Vzz_1e21_V_per_m2": 3.11, "asymmetry": 0.25, "isotope": "53Cr", "quadrupole_coupling_size_MHz": 11.3, "highest_NQR_line_MHz": 5.7}, "Ac": {"Vzz_1e21_V_per_m2": -2.58, "asymmetry": 0.23}, "Cl": {"Vzz_1e21_V_per_m2": 2.65, "asymmetry": 0.16, "Vzz_axis": "at 40° to its shortest bond (to Ac)", "isotope": "35Cl", "quadrupole_coupling_size_MHz": 5.24, "highest_NQR_line_MHz": 2.63}, "O1": {"Vzz_1e21_V_per_m2": 3.38, "asymmetry": 0.8, "isotope": "17O", "quadrupole_coupling_size_MHz": 2.09, "highest_NQR_line_MHz": 0.571}, "O2": {"Vzz_1e21_V_per_m2": 3.46, "asymmetry": 0.98, "isotope": "17O", "quadrupole_coupling_size_MHz": 2.14, "highest_NQR_line_MHz": 0.568}, "O3": {"Vzz_1e21_V_per_m2": 4.34, "asymmetry": 0.8, "isotope": "17O", "quadrupole_coupling_size_MHz": 2.68, "highest_NQR_line_MHz": 0.733}}}, "structure": {"cell": {"a": 10.525, "b": 7.62, "c": 6.998, "beta": 103.6}, "sites": [["Cr", "4i", 0.1358, 0, 0.258], ["Ac", "4i", 0.2729, 0, 0.8627], ["Cl", "4i", 0.4732, 0, 0.2384], ["O", "4i", 0.02, 0, 0.7604], ["O", "4i", 0.212, 0, 0.4876], ["O", "8j", 0.179, 0.1713, 0.1395]], "relaxed_in": "r²SCAN", "starting_structure": "a calculated one from the Alexandria database"}, "ground_state": {"method": "r²SCAN", "program": "dft", "energy_above_hull_meV_per_atom": 0, "magnetic_order": "none"}, "notes_on_the_results": {"notes": ["By Löwdin's projections, Cl's p orbital along the axis of Vzz holds 1.76 electrons, and the two across it 1.83 each on average. These counts move charge from anions to cations, so they compare only between sites with like neighbours, and to about 0.03 electron. In our tests an imbalance of under 0.2 electron followed the gradient poorly.", "Where the asymmetry is near 1, Vzz's sign and axis say little."]}, "run_times": {"this_property": ["r²SCAN single point with electric field gradients (14 atoms, 144 k-points): 37 s on 4 vCPUs (Intel Xeon).", "r²SCAN single point (14 atoms, 144 k-points): 40 s on 4 vCPUs (Intel Xeon).", "Together these used 5.1 vCPU-minutes."]}}